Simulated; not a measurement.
{"formula": "La5Ge3F", "space_group": "I4/mcm", "property": "orbital make-up of the electronic states", "method": {"name": "r²SCAN, with Löwdin's projections of the states", "program": "our DFT code", "known_error": "In our tests on 61 crystals, our DFT code and VASP agreed within 0.05 eV on a centre and 1 point on a share nine times in ten, but another choice of orbitals often changes a share by 10 to 60% of itself, and typically moves a centre by 0.1 eV, or by 0.3 for an early metal's d and 0.7 for a metal's p."}, "notes": ["Our DFT code projects the states on free atoms' orbitals, made orthogonal by Löwdin's method, and our own script averages over energy, so counts and shares are approximate.", "A shell's centre is the mean energy of the middle 80% of its filled states, over all its element's atoms, and its marks are the means around their 10% and 90% points. Its count includes its share of the bonds, so a formally empty shell has one too.", "What a shell has below the lowest energy that is counted, as in the 2s bands of N, O and F, is left out, so its count can be short.", "Energies are from the Fermi level, and states are counted down to −12 eV, or −17 for Ge 4s. A shell may have gaps between its marks, so its centre is a mean and needn't be a level. Weight in a distant band can pull a mark far out, and the centre too.", "Densities of states are of both spins, and are converged to about 5%, except beside narrow peaks and in dips. Those at the Fermi level are averaged over about 0.1 eV, so beside a steep edge they take in its tail.", "The rest of the states lies in shells that aren't named, such as most elements' outer s, or in no orbital, as between the atoms. Most metals' empty p shells aren't projected on, so their neighbours' counts and shares take in part of that weight.", "The d shell of La is wide enough to take in part of the neighbours' states, so its weight in the filled states and at the Fermi level can be too high.", "The f shell of La is empty in the free atom, so its count is mixed in from other states, and its weight in the filled states and at the Fermi level depends much on the projection.", "The remaining notes are on the crystal's structure and ground state.", "r²SCAN can give a metal moments that are too large, or that the real one lacks, and can choose the wrong order."], "structure": {"cell": {"a": 8.182, "c": 14.395}, "sites": [["La", "4c", 0, 0, 0], ["La", "16l", 0.1709, 0.6709, 0.1432], ["Ge", "4a", 0, 0, 0.25], ["Ge", "8h", 0.3735, 0.8735, 0], ["F", "4b", 0, 0.5, 0.25]], "relaxed_in": "r²SCAN", "starting_structure": "a calculated one from the Alexandria database"}, "values": {"filled_shells": {"La 5d": {"electrons_per_atom": 2.0, "centre_eV": -1.87, "lower_mark_eV": -6.8, "upper_mark_eV": -0.2}, "La 4f": {"electrons_per_atom": 0.2, "centre_eV": -1.54, "lower_mark_eV": -6.0, "upper_mark_eV": -0.2}, "Ge 4s": {"electrons_per_atom": 1.4, "centre_eV": -7.96, "lower_mark_eV": -8.8, "upper_mark_eV": -6.9}, "Ge 4p": {"electrons_per_atom": 2.9, "centre_eV": -1.89, "lower_mark_eV": -2.8, "upper_mark_eV": -1.0}, "F 2p": {"electrons_per_atom": 5.4, "centre_eV": -8.17, "lower_mark_eV": -8.3, "upper_mark_eV": -7.9}}, "states_at_the_fermi_level_per_eV_per_atom": 0.72, "mean_states_per_eV_per_atom_in_ranges_from_the_fermi_level": {"−1.5 to 0 eV": 0.63, "−0.3 to 0 eV": 0.62, "0 to 0.3 eV": 0.78, "0 to 1.5 eV": 1.04}, "shares_at_the_fermi_level_percent": {"La 5d": 80, "La 4f": 7, "Ge 4p": 7, "F 2p": 1, "Ge 4s": 1, "the rest": 5}, "states_at_the_fermi_level_per_eV_per_atom_of_its_element": {"La 5d": 1.02, "La 4f": 0.096, "Ge 4s": 0.013, "Ge 4p": 0.14, "F 2p": 0.05}}, "ground_state": {"method": "r²SCAN", "program": "our DFT code", "energy_above_hull_meV_per_atom": 64, "magnetic_order": "ferromagnetic"}, "notes_on_the_results": {"notes": ["Within 1.5 eV of the Fermi level the density of states, per eV and atom and averaged over about 0.1 eV, is highest (2.02) at the upper end of that range. Within 1.5 eV of the Fermi level it is lowest (0.14) at −0.85 eV."]}, "run_times": {"this_property": ["Our DFT code, r²SCAN single point with density of states (18 atoms, 5×5×5 k-mesh, 9×9×9 k-mesh for the density of states, spin-polarised): 3.1 min on 16 vCPUs (Intel Xeon)."]}}